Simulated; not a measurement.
{"formula": "Ca2ZnZrS5", "space_group": "Cmc2_1", "property": "electronic permittivity and Born charges", "method": {"name": "HSE06 perturbation theory, with the ions held, on the structure from r²SCAN", "program": "dft", "known_error": "In our tests of HSE06 on 19 crystals without moments, the electronic permittivity was typically 2% from the measured one, and at worst 35% too low."}, "notes": ["The indices and the reflectance, at normal incidence, hold well below the gap and above the vibrations, and the polarisability is by Clausius and Mossotti's relation. A single permittivity is a mean over directions, and the single index and the reflectance follow from the mean electronic permittivity. The principal indices are listed lowest first, and the birefringence is their spread.", "Tensors have x along a and y in the plane of a and b, and a Born tensor is that of the atom at its site's listed position, with a row for each direction of the field. An element's sites are numbered in the structure's order.", "The structure's stability wasn't tested in HSE06.", "The remaining notes are on the crystal's structure and ground state.", "The gap in r²SCAN is typically 20 to 30% too narrow, by our tests."], "caution": "Some of these results are doubtful; see the notes after them.", "values": {"electronic_permittivity": 5.94, "refractive_index": 2.44, "principal_refractive_indices": [2.343, 2.441, 2.526], "birefringence": 0.183, "reflectance_below_the_gap": 0.175, "electronic_polarisability_Å3_per_formula_unit": 28.7, "electronic_permittivity_tensor": [[6.38, 0, 0], [0, 5.96, 0], [0, 0, 5.49]], "born_charges_e": [{"site": "Ca1", "mean": 2.61, "tensor": [[2.3, 0, 0], [0, 2.92, 0.46], [0, 0.35, 2.61]]}, {"site": "Ca2", "mean": 2.64, "tensor": [[2.43, 0, 0], [0, 2.62, -0.47], [0, 0, 2.87]]}, {"site": "Zn", "mean": 1.86, "tensor": [[1.94, 0, 0], [0, 1.96, 0.38], [0, 0.34, 1.67]]}, {"site": "Zr", "mean": 5.14, "tensor": [[6.95, 0, 0], [0, 5.23, 0.12], [0, -0.07, 3.25]]}, {"site": "S1", "mean": -2.28, "tensor": [[-2.11, 0, 0], [0, -3.23, -0.11], [0, -0.1, -1.5]]}, {"site": "S2", "mean": -2.66, "tensor": [[-3.88, 0, 0], [0, -1.54, 0.15], [0, 0.02, -2.58]]}, {"site": "S3", "mean": -2.6, "tensor": [[-3.58, 0, 0], [0, -2.02, 0.01], [0, 0.04, -2.21]]}, {"site": "S4", "mean": -2.47, "tensor": [[-1.99, 0, 0], [0, -3.44, -0.07], [0, -0.12, -1.99]]}, {"site": "S5", "mean": -2.24, "tensor": [[-2.06, 0, 0], [0, -2.52, 0.04], [0, -0.02, -2.12]]}]}, "structure": {"cell": {"a": 3.806, "b": 16.546, "c": 12.283}, "sites": [["Ca", "4a", 0, 0.095, 0], ["Ca", "4a", 0, 0.1248, 0.3507], ["Zn", "4a", 0, 0.4417, 0.2229], ["Zr", "4a", 0, 0.2161, 0.639], ["S", "4a", 0, 0.0597, 0.615], ["S", "4a", 0, 0.2769, 0.9939], ["S", "4a", 0, 0.2973, 0.2792], ["S", "4a", 0, 0.3661, 0.6639], ["S", "4a", 0, 0.4998, 0.3887]], "relaxed_in": "r²SCAN", "starting_structure": "a calculated one from the Alexandria database"}, "ground_state": {"method": "r²SCAN", "program": "dft", "energy_above_hull_meV_per_atom": 60, "magnetic_order": "none"}, "notes_on_the_results": {"notes": ["Those differ slightly, which adds to the error of any difference between the runs, and can by itself fail a check.", "The field's k-mesh was a little too coarse. So HSE06's response is corrected by two thirds of the change that r²SCAN shows from that mesh to a converged one, since HSE06's electronic permittivity changed by about that share in our tests. Uncorrected, the mean electronic permittivity is 5.87.", "Where the gap without exact exchange is narrow or closed, as it is here, HSE06's electronic permittivity can be far off."]}, "run_times": {"this_property": ["HSE06 single point (18 atoms, 24 k-points): 18 s on 16 vCPUs (AMD EPYC).", "HSE06 DFPT permittivity and Born charges with their ground state (18 atoms, 24 k-points): 11 min on 32 vCPUs (AMD EPYC).", "r²SCAN DFPT permittivity and Born charges with their ground state (18 atoms, 24 k-points): 61 s on 16 vCPUs (AMD EPYC).", "r²SCAN DFPT permittivity and Born charges with their ground state (18 atoms, 81 k-points, 192-point k-mesh for the density and further k-points of its own for the field's response): 93 s on 16 vCPUs (AMD EPYC).", "Together these used 6.5 vCPU-hours."]}}